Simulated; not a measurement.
{"formula": "C3H5N5", "space_group": "P2_1/c", "property": "band gap under pressure", "method": {"name": "r²SCAN+rVV10, from cells of slightly less and more volume with the shape and atoms relaxed, at 0 K", "program": "dft", "known_error": "In our tests of r²SCAN on nine mostly stiff crystals without moments, the gap's dE/d ln V was on average 1.0 eV from the measured one and its dE/dP 7 meV per GPa, though a soft crystal's error per GPa can be many times that."}, "notes": ["Its molecules, chains or layers are only weakly bound to one another, so the modulus, and any slope per GPa, is rough.", "The remaining notes are on the crystal's structure and ground state.", "In a crystal of molecules, the gap in r²SCAN+rVV10 was typically 35 to 45% narrower than by G₀W₀ in our tests."], "caution": "The crystal's structure or ground state is in some doubt; see the notes after the results.", "values": {"gap_slope_with_pressure_meV_per_GPa": -141, "gap_slope_with_log_volume_eV": 2.04, "least_direct_gap_slope_with_log_volume_eV": 2.05, "hydrostatic_bulk_modulus_GPa": 14.4}, "structure": {"cell": {"a": 7.07, "b": 6.71, "c": 10.103, "beta": 111.02}, "sites": [["C", "4e", 0.1444, 0.1107, 0.337], ["C", "4e", 0.2457, 0.1992, 0.9206], ["C", "4e", 0.3333, 0.0384, 0.5731], ["H", "4e", -0.018, 0.1284, 0.2826], ["H", "4e", 0.1328, 0.1048, 0.9401], ["H", "4e", 0.2134, 0.0602, 0.2619], ["H", "4e", 0.3243, 0.1135, 0.8644], ["H", "4e", 0.4548, 0.1849, 0.1432], ["N", "4e", 0.1542, 0.7223, 0.9714], ["N", "4e", 0.1915, 0.5299, 0.9543], ["N", "4e", 0.2662, 0.7345, 0.6004], ["N", "4e", 0.3819, 0.6061, 0.1691], ["N", "4e", 0.3919, 0.2245, 0.5566]], "relaxed_in": "r²SCAN+rVV10", "starting_structure": "a measured one from the Crystallography Open Database"}, "ground_state": {"method": "r²SCAN+rVV10", "program": "dft", "energy_above_hull_meV_per_atom": 299, "band_gap_eV": 3.83, "magnetic_order": "none"}, "notes_on_the_results": {"notes": ["With 2% less and more volume (steps of 0.02 in ln V), and the shape and atoms relaxed, the pressure changes by +0.31 and −0.27 GPa, which is a bulk modulus of 14.4 GPa. Each 1% of volume changes a by 0.46%, b by 0.19% and c by 0.57%, and the angles too.", "The r²SCAN+rVV10 gap changes by −41 meV when squeezed and by +41 meV when stretched, so dE/d ln V is 2.04 eV and dE/dP is −141.0 meV per GPa.", "The gap stays direct, so the least direct gap has nearly the same slope.", "The remaining notes are on the crystal's structure and ground state.", "Its volume ends 8% smaller than in the measured structure from which it began. The calculation leaves out thermal and zero-point expansion.", "Another structure of this formula, a measured one (COD 2214190) in space group P2_1/c too, made of separate C₃H₅N₅ molecules whose atoms are bonded differently, lies 251 meV per atom below the crystal."]}, "run_times": {"this_property": ["r²SCAN+rVV10 relaxation in a fixed cell, 7 runs (52 atoms, 90 k-points): from 23 s (1 step) to 1.8 min (11 steps) on 16 vCPUs (Intel Xeon), summing to 7.7 min.", "r²SCAN+rVV10 single point with band energies, 3 runs (52 atoms, 24 k-points, bands at 36 k-points): 15 to 24 s each on 16 vCPUs (Intel Xeon), summing to 56 s.", "Together these used 2.3 vCPU-hours."]}}